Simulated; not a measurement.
{"formula": "Ca2YSnN", "space_group": "P4/mmm", "property": "band gap", "method": {"name": "HSE06, without phonons or spin–orbit coupling, but for the values that name the coupling", "program": "dft", "known_error": "In our tests HSE06 closed several narrow gaps, of up to 0.3 eV, and an optical one of 0.75 eV. A zero can also be false where the real crystal has a lower symmetry."}, "notes": ["The calculation keeps the crystal's symmetry, so it could miss a gap that needs orbitals or charges to order, or atoms to pair."], "values": {"band_gap_eV": 0.0, "band_gap_with_spin_orbit_eV": 0.0}, "structure": {"cell": {"a": 4.84, "c": 4.815}, "sites": [["Ca", "2e", 0, 0.5, 0.5], ["Y", "1a", 0, 0, 0], ["Sn", "1c", 0.5, 0.5, 0], ["N", "1b", 0, 0, 0.5]], "relaxed_in": "r²SCAN", "starting_structure": "a calculated one from the Alexandria database"}, "ground_state": {"method": "r²SCAN", "program": "dft", "energy_above_hull_meV_per_atom": 64, "band_gap_eV": 0.0, "band_gap_with_spin_orbit_eV": 0.0, "magnetic_order": "none"}, "notes_on_the_results": {"notes": ["The valence and conduction bands overlap, by at least 0.53 eV.", "When HSE06 is made self-consistent with spin–orbit coupling, any gap is still under 0.05 eV."]}, "run_times": {"this_property": ["HSE06 single point with band energies (5 atoms, 128 k-points, bands at 3 k-points): 11 s on 16 vCPUs (AMD EPYC).", "HSE06+SOC single point with band energies (5 atoms, 128 k-points, bands at 2 k-points): 85 s on 16 vCPUs (AMD EPYC).", "Together these used 26 vCPU-minutes."]}}